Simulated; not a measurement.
{"what": "The passage of one Cs atom through monolayer 1H-MoS₂ with Nb in place of one Mo.", "series": ["Metals through monolayer 1H-MoS₂ with Nb in place of one Mo (the metal changes)", "Cs through openings in monolayer 1H-MoS₂ (the opening changes)"], "method": "Plane-wave PAW DFT in our DFT code, with a smooth cutoff about 450 eV, Gaussian smearing of 0.01 eV, a dipole correction and a search for lower electronic states at each minimum and top. Structures, and every value that names no other method, are from r²SCAN+rVV10 on Γ alone, at its own lattice constant. The values of HSE06+rVV10, rev-vdW-DF2, RPBE are single points at those structures, and not their own minima or saddles. HSE06's rVV10 has our DFT code's own fitted damping. RPBE has no dispersion. Each value under energies includes the change that r²SCAN+rVV10 gave on a Γ-centred 3×3 k-mesh. The periodic cell is neutral, with one guest, and the sheet free-standing, with no substrate, metal film or field. Energies are static, with no zero-point or thermal terms, and with collinear spin and no spin–orbit coupling.", "search": "The learned potential PET-MAD-S 1.6 proposed the structures: it dropped the atom on up to ten spots of each face (or of one, where they're alike) and put it at 16 random places in the sheet, all within 2.4 Å of the defect's middle, and relaxed 1 way through, of which 1 had its minima relaxed in DFT. The minima and tops given here were then relaxed in r²SCAN+rVV10, with every atom free and the cell fixed, the tops by a climbing elastic band. The atom was also dropped into the widest channel in r²SCAN+rVV10 itself. The path is the lowest over all those hops, which may be joined through copies by symmetry. Hops that looked far lower than the highest weren't climbed. No path was tried on which the atom stays behind in place of one of the sheet's, so a lower route may exist. The landings and the path were chosen on the coarser k-mesh. In choosing the deepest minimum, one more within 0.15 eV of the lowest was also compared on the finer one.", "lab_check": "The barriers are unchecked, as we found no measured one for a metal's passage through a known opening. Against related measurements, mostly on supported sheets or bulk crystals, r²SCAN+rVV10 missed two of our marks. Taking a top under the free atom's energy plus 0.3 eV as passable, it gave 4 of 5 reported outcomes (3 of them inferred with DFT's help), but not the only one that was blocked, Au at bilayer silica. For K on graphene it gave a binding 46% (0.46 eV) stronger, and a height just over 7% lower, than those on graphite, against marks of 25% and 7%. It met our marks on 6 bond lengths in graphene's holes (1.2% off on average; 4 are EXAFS fits of N-doped carbon powders) and on adatoms' sites and magnetism (5 of 6 right, but not Co's site).", "known_errors": "The search can miss a lower path or minimum. A second one, with other random starts and twice the effort, moved 5 of 58 random cases' barriers by over 0.1 eV: one down by 0.4 eV (53%), and four up by 8 to 14%. Another learned potential led DFT to a barrier over 0.1 eV lower in 2 of 27 (by 4 to 5%), and to such a deeper minimum in 1 of 28 (by 7% of its binding). Cells about twice as large moved 10 barriers by 0.05 eV on average (1.5% of their mean, but 45% of the smallest), and their binding energies by up to 7%, though the cases that depend most on the k-mesh weren't among them. In 4 cases VASP, on the same structures, differed by up to 0.02 eV in the barrier (at most 8%) and up to 0.13 eV in the binding energy (29% of that one).", "definitions": "A minimum counts if the guest has pulled none of the sheet's atoms from its place and lies within 3.2 Å of the defect's axis, or else only where no other was found. A landing is the lowest such one that an atom dropped from that side relaxed into, which can lie within the sheet, or at which the proposed paths stopped at over 2.1 Å from the middle on that side, if the way from there has the same top. A barrier is the path's top over that landing, so it leaves out the energy to get away again afterwards. The binding energy is the free atom's and the empty sheet's, less that of the deepest minimum that counts, which needn't lie on the path. A height is over the sheet's middle plane, as that lies about the atom. The solid metal is bcc Cs.", "empty_sheet": {"cell": "Mo26S54Nb1", "unstrained_lattice_constant_A": 3.172, "faces_are_alike": true, "widest_straight_channel_radius_to_the_nuclei_A": 1.82, "cell_moment_muB": {"r²SCAN+rVV10": 1.0, "HSE06+rVV10": 1.0, "rev-vdW-DF2": 1.0, "RPBE": 1.0}, "highest_filled_and_lowest_empty_level_from_the_upper_vacuum_eV": {"r²SCAN+rVV10": [-6.12, -5.98], "HSE06+rVV10": [-6.37, -6.03]}, "about": "This is the lowest form that was found from starts near the plain cut. One whose atoms have hopped to other sites could be lower.", "largest_move_as_the_opening_relaxed_A": 0.05}, "free_atom_moment_muB": {"r²SCAN+rVV10": 1.0, "HSE06+rVV10": 1.0, "rev-vdW-DF2": 1.0, "RPBE": 1.0}, "energies": {"barrier_from_above_eV": {"r²SCAN+rVV10": 15.6, "HSE06+rVV10": 14.86, "rev-vdW-DF2": 14.9, "RPBE": 15.65}, "binding_energy_eV": {"r²SCAN+rVV10": 4.01, "HSE06+rVV10": 4.12, "rev-vdW-DF2": 3.71, "RPBE": 3.29}, "top_over_the_free_atom_eV": {"r²SCAN+rVV10": 11.59, "HSE06+rVV10": 10.74, "rev-vdW-DF2": 11.19, "RPBE": 12.36}, "deepest_minimum_over_the_solid_metal_eV": {"r²SCAN+rVV10": -3.24}, "top_over_the_solid_metal_eV": {"r²SCAN+rVV10": 12.37}, "deepest_minimum_over_an_adatom_on_the_perfect_sheet_eV": {"r²SCAN+rVV10": -1.84, "HSE06+rVV10": -1.94, "rev-vdW-DF2": -1.87, "RPBE": -1.91}, "top_over_an_adatom_on_the_perfect_sheet_eV": {"r²SCAN+rVV10": 13.77, "HSE06+rVV10": 12.92, "rev-vdW-DF2": 13.04, "RPBE": 13.74}}, "agreement": {"barrier_from_above": "The 4 functionals span 0.79 eV (5% of r²SCAN+rVV10's value), and agree on the sign.", "binding_energy": "The 4 functionals span 0.83 eV (21% of r²SCAN+rVV10's value), and agree on the sign.", "top_over_the_free_atom": "The 4 functionals span 1.62 eV (14% of r²SCAN+rVV10's value), and agree on the sign."}, "rates": {"about": "log₁₀ of the passages a second of an atom at the upper landing, by Arrhenius's law with an assumed, and not calculated, attempt frequency of 10¹³ per second. It leaves out getting away on the far side, and the atom's leaving by easier ways.", "at_100_C": {"r²SCAN+rVV10": -197.7, "HSE06+rVV10": -187.7, "rev-vdW-DF2": -188.2, "RPBE": -198.4, "spread_in_decades": 10.7}, "at_400_C": {"r²SCAN+rVV10": -103.8, "HSE06+rVV10": -98.3, "rev-vdW-DF2": -98.6, "RPBE": -104.2, "spread_in_decades": 5.9}}, "landing_from_above": {"height_A": 4.38, "nearest_neighbours_A": {"S": [3.38, 3.39, 3.39]}, "guest_hirshfeld_moment_muB": 0.0, "guest_bader_charge_e": 0.91, "largest_move_of_a_sheet_atom_A": 0.01, "cell_moment_muB": {"r²SCAN+rVV10": 0.0, "HSE06+rVV10": 0.0, "rev-vdW-DF2": 0.0, "RPBE": 0.0}, "highest_filled_and_lowest_empty_level_from_the_upper_vacuum_eV": {"r²SCAN+rVV10": [-4.88, -3.13], "HSE06+rVV10": [-5.15, -3.01]}}, "top_of_the_path": {"height_A": 0.0, "nearest_neighbours_A": {"Nb": [2.48], "S": [2.74, 2.74, 3.17, 3.17, 3.17, 3.17, 3.55], "Mo": [2.8, 2.8, 3.4, 3.4]}, "guest_hirshfeld_moment_muB": 0.0, "guest_bader_charge_e": 0.56, "sheet_bonds_opened": ["Mo–Nb from 3.20 to 5.04 Å", "Mo–Nb from 3.20 to 5.04 Å", "Nb–S from 2.45 to 4.83 Å", "Nb–S from 2.45 to 4.83 Å"], "sheet_bonds_made": ["Nb–S from 3.98 to 2.50 Å", "Nb–S from 3.98 to 2.50 Å"], "largest_move_of_a_sheet_atom_A": 1.65, "cell_moment_muB": {"r²SCAN+rVV10": 0.0, "HSE06+rVV10": 0.0, "rev-vdW-DF2": 0.0, "RPBE": 0.0}, "highest_filled_and_lowest_empty_level_from_the_upper_vacuum_eV": {"r²SCAN+rVV10": [-5.7, -5.1], "HSE06+rVV10": [-6.04, -4.91]}, "energy_of_bending_the_sheet_alone_eV": 9.71}, "path": {"about": "From above to below, in r²SCAN+rVV10, without the finer mesh. Energies count from the landing from above, and the images' include the smearing's entropy.", "steps": [{"minimum_eV": 0.0, "height_A": 4.38, "nearest_neighbours_A": {"S": [3.38, 3.39, 3.39]}}, {"hop": "climbed", "top_eV": 15.51, "images_height_A": [4.38, 3.83, 2.68, 1.23, 0.0, -1.26, -2.72, -3.84, -4.38], "images_eV": [0.0, 3.86, 9.95, 14.36, 15.52, 14.3, 9.79, 3.77, 0.0], "images_cell_moment_muB": [0, 0, 0, 0, 0, 0, 0, 0, 0]}, {"minimum_eV": 0.0, "height_A": -4.38, "nearest_neighbours_A": {"S": [3.38, 3.39, 3.39]}}], "crosses_this_far_from_the_axis_A": 0.8}, "structures": {"about": "Cartesian positions in Å, from r²SCAN+rVV10, of the guest and of 24 of the sheet's atoms about its way.", "cell": [[14.276, 8.242, 0.0], [-14.276, 8.242, 0.0], [0.0, 0.0, 17.0]], "empty": ["Mo 3.20 -0.01 0.00", "S -3.17 1.83 1.55", "S -3.17 1.83 -1.55", "Nb 0.00 0.00 0.00", "S 1.63 -0.94 1.56", "S 1.63 -0.94 -1.56", "Mo -1.59 2.78 0.00", "S 0.00 1.88 1.56", "S 0.00 1.88 -1.56", "S -1.59 4.60 -1.55", "Mo 1.59 2.78 0.00", "S 3.17 1.83 1.55", "S 3.17 1.83 -1.55", "Mo -1.61 -2.77 0.00", "S 0.00 -3.66 1.55", "S 0.00 -3.66 -1.55", "Mo 1.61 -2.77 0.00", "S -3.19 -3.68 1.55", "S -3.19 -3.68 -1.55", "S -4.78 -0.92 1.55", "S -4.78 -0.92 -1.55", "Mo -3.20 -0.01 0.00", "S -1.63 -0.94 1.56", "S -1.63 -0.94 -1.56"], "landing_from_above": ["Cs 0.00 0.00 4.38", "Mo 3.20 0.00 0.00", "S -3.18 1.83 1.56", "S -3.18 1.83 -1.55", "Nb 0.00 0.00 0.00", "S 1.64 -0.94 1.57", "S 1.62 -0.94 -1.57", "Mo -1.60 2.77 0.00", "S 0.00 1.89 1.57", "S 0.00 1.87 -1.57", "S -1.59 4.59 -1.56", "Mo 1.60 2.77 0.00", "S 3.18 1.83 1.56", "S 3.18 1.83 -1.55", "Mo -1.60 -2.77 0.00", "S 0.00 -3.67 1.56", "S 0.00 -3.67 -1.55", "Mo 1.60 -2.77 0.00", "S -3.19 -3.68 1.56", "S -3.18 -3.67 -1.56", "S -4.78 -0.92 1.56", "S -4.77 -0.92 -1.56", "Mo -3.20 0.00 0.00", "S -1.64 -0.94 1.57", "S -1.62 -0.94 -1.57"], "top_of_the_path": ["Cs -0.71 -0.41 0.00", "Mo 3.66 -0.22 0.00", "S -3.11 1.73 1.51", "S -3.11 1.73 -1.51", "Nb 1.43 0.83 0.00", "S 1.96 -1.00 1.60", "S 1.96 -1.00 -1.60", "Mo -1.56 2.89 0.00", "S 0.11 2.20 1.60", "S 0.11 2.20 -1.60", "S -1.56 4.68 -1.56", "Mo 1.64 3.28 0.00", "S 3.16 1.82 1.51", "S 3.16 1.82 -1.51", "Mo -1.92 -2.93 0.00", "S -0.06 -3.55 1.51", "S -0.06 -3.55 -1.51", "Mo 1.72 -2.79 0.00", "S -3.43 -3.87 1.56", "S -3.43 -3.87 -1.56", "S -5.06 -1.03 1.56", "S -5.06 -1.03 -1.56", "Mo -3.50 -0.20 0.00", "S -2.41 -1.39 1.92", "S -2.41 -1.39 -1.92"]}, "run_times": ["relaxation with r²SCAN+rVV10 in our DFT code (3 atoms): 6 s on 8 vCPUs (AMD EPYC).", "starting structures, relaxed by the learned potential PET-MAD-S 1.6 (81 atoms): 45 s on 4 vCPUs (AMD EPYC).", "r²SCAN+rVV10 relaxations in our DFT code, with searches for lower electronic states, 9 runs (81 to 82 atoms): 132 to 1,131 s each on 16 vCPUs (AMD EPYC, AMD EPYC 9755, Intel Xeon).", "a search for resting places and paths, by the learned potential PET-MAD-S 1.6 (82 atoms): 1,002 s on 8 vCPUs (AMD EPYC).", "r²SCAN+rVV10 climbing elastic band in our DFT code, with a search for lower electronic states at its top (82 atoms): 891 s on 16 vCPUs (AMD EPYC).", "single points in our DFT code, with searches for lower electronic states, by r²SCAN+rVV10, rev-vdW-DF2, RPBE, 5 runs (1 to 82 atoms): 65 to 914 s each on 16 vCPUs (AMD EPYC, AMD EPYC 9755, Intel Xeon 6975P-C).", "HSE06+rVV10 single point in our DFT code, started from r²SCAN+rVV10's, with searches for lower electronic states, 2 runs (82 atoms): 41 to 56 s each on one H100.", "single points in our DFT code, with searches for lower electronic states, by r²SCAN+rVV10 (81 atoms): 286 s on 16 vCPUs (Intel Xeon).", "HSE06+rVV10 single point in our DFT code, started from r²SCAN+rVV10's, with searches for lower electronic states, 2 runs (1 to 81 atoms): 26 to 78 s each on one H200.", "r²SCAN+rVV10 relaxation of the solid metal in our DFT code (1 atoms): 25 s on 8 vCPUs (Intel Xeon)."]}